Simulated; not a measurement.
{"formula": "HfOS", "space_group": "P2_13", "property": "electronic permittivity and Born charges", "method": {"name": "HSE06 perturbation theory, with the ions held, on the structure from r²SCAN", "program": "dft", "known_error": "In our tests of HSE06 on 19 crystals without moments, the electronic permittivity was typically 2% from the measured one, and at worst 35% too low."}, "notes": ["The indices and the reflectance, at normal incidence, hold well below the gap and above the vibrations, and the polarisability is by Clausius and Mossotti's relation.", "Tensors have x along a and y in the plane of a and b, and a Born tensor is that of the atom at its site's listed position, with a row for each direction of the field.", "The structure's stability wasn't tested in HSE06.", "The values leave out spin–orbit coupling.", "The remaining notes are on the crystal's structure and ground state.", "The gap in r²SCAN is typically 20 to 30% too narrow, by our tests.", "With spin–orbit coupling a gap in r²SCAN is usually too narrow, so it needn't be nearer the real one than the gap without."], "caution": "The crystal's structure or ground state is in some doubt; see the notes after the results.", "structure": {"cell": {"a": 5.681}, "sites": [["Hf", "4a", 0.32, 0.32, 0.32], ["O", "4a", 0.9048, 0.9048, 0.9048], ["S", "4a", 0.5812, 0.5812, 0.5812]], "relaxed_in": "r²SCAN", "starting_structure": "a calculated one from the Materials Project"}, "values": {"electronic_permittivity": 6.17, "refractive_index": 2.48, "principal_refractive_indices": [2.483, 2.483, 2.483], "birefringence": 0.0, "reflectance_below_the_gap": 0.181, "electronic_polarisability_Å3_per_formula_unit": 6.92, "electronic_permittivity_tensor": [[6.17, 0, 0], [0, 6.17, 0], [0, 0, 6.17]], "born_charges_e": [{"site": "Hf", "mean": 5.1, "tensor": [[5.1, -0.13, -0.29], [-0.29, 5.1, -0.13], [-0.13, -0.29, 5.1]]}, {"site": "O", "mean": -2.99, "tensor": [[-2.99, 0.71, 0.63], [0.63, -2.99, 0.71], [0.71, 0.63, -2.99]]}, {"site": "S", "mean": -2.1, "tensor": [[-2.1, 0.19, -0.02], [-0.02, -2.1, 0.19], [0.19, -0.02, -2.1]]}]}, "ground_state": {"method": "r²SCAN", "program": "dft", "energy_above_hull_meV_per_atom": 0, "magnetic_order": "none"}, "notes_on_the_results": {"notes": ["The remaining notes are on the crystal's structure and ground state.", "Learned potentials relaxed some other structures of this formula and put them higher, and DFT didn't calculate them, so one may still be lower."]}, "run_times": {"this_property": ["HSE06 single point (12 atoms, 3×3×3 k-mesh): 13 s on 16 vCPUs (AMD EPYC).", "HSE06 DFPT permittivity and Born charges with their ground state (12 atoms, 3×3×3 k-mesh, 6×6×6 k-mesh for the field's response in a reduced basis, 3×3×3 k-mesh for the exact exchange in that response): 11 min on 16 vCPUs (AMD EPYC).", "Together these used 2.9 vCPU-hours."]}}